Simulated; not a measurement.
{"formula": "Ba5Sn3", "space_group": "I4/mcm", "property": "Mössbauer parameters", "of": {"nucleus": "119Sn"}, "method": {"name": "r²SCAN", "program": "dft", "known_error": "In our tests its isomer shifts missed 27 measured ones by 0.12 mm/s on average, and its splittings were typically a quarter off, and too large for tin(II)."}, "notes": ["The parameters are for atoms at rest. Velocities are for the γ ray of 23.87 keV. The splitting has the sign of eQVzz, for the excited level's tabulated quadrupole moment Q of −132 mb (Stone, IAEA, INDC(NDS)-0833, 2021). A site's number counts its element's sites in the structure's order.", "The isomer shift is against CaSnO₃ or SnO₂, from the density at the nucleus by a straight line that is fitted to the measured shifts of 27 sites. How well it ranks similar crystals hasn't been tested.", "Spin–orbit coupling is left out, which can move the gradients at and beside Sn. In our tests it moved some heavy elements' by next to nothing, and Bi's in Bi₂Se₃ by over half."], "values": {"sites": {"Sn1": {"isomer_shift_mm_per_s": 1.93, "quadrupole_splitting_mm_per_s": -0.02, "Vzz_1e21_V_per_m2": 0.26, "asymmetry": 0, "Vzz_axis": "along c"}, "Sn2": {"isomer_shift_mm_per_s": 1.93, "quadrupole_splitting_mm_per_s": -1.47, "Vzz_1e21_V_per_m2": 17.6, "asymmetry": 0.17, "Vzz_axis": "at right angles to c (towards a neighbouring Sn)"}}, "mean_isomer_shift_mm_per_s": 1.93}, "structure": {"cell": {"a": 9.07, "c": 17.177}, "sites": [["Ba", "4c", 0, 0, 0], ["Ba", "16l", 0.1806, 0.6806, 0.1412], ["Sn", "4a", 0, 0, 0.25], ["Sn", "8h", 0.3857, 0.8857, 0]], "relaxed_in": "r²SCAN", "starting_structure": "a calculated one from the Materials Project"}, "ground_state": {"method": "r²SCAN", "program": "dft", "energy_above_hull_meV_per_atom": 16, "magnetic_order": "none"}, "notes_on_the_results": {"notes": ["By Löwdin's projections, Sn1's valence shell holds 1.46 s and 3.32 p electrons, of which the p orbital along the axis of Vzz holds 1.10 electrons, and the two across it 1.11 each on average; Sn2's valence shell holds 1.37 s and 3.13 p electrons, of which the p orbital along the axis of Vzz holds 0.85 electrons, and the two across it 1.14 each on average. These counts move charge from anions to cations, so they compare only between sites with like neighbours, and to about 0.03 electron. In our tests such counts followed large changes of a gradient, but not always those of about 10%. In a few test crystals an s electron was worth about +3.6 mm/s of shift, and a p electron −0.4."]}, "run_times": {"this_property": ["r²SCAN single point with electric field gradients, 2 runs (16 atoms): 10 s (147 k-points) and 13 s (245 k-points) on 16 vCPUs.", "r²SCAN single point (16 atoms, 147 k-points): 16 s on 16 vCPUs (AMD EPYC).", "Together these used 10 vCPU-minutes."]}}